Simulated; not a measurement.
{"formula": "TlMn4O8", "space_group": "C2/m", "property": "magnetocrystalline anisotropy and orbital moments", "method": {"name": "r²SCAN with spin–orbit coupling, by second variation with a local stand-in for r²SCAN's exchange–correlation kernel in the spins' response", "program": "dft", "known_error": "On 20 ferromagnetic metals in our tests, given their measured structures and orders, it had the measured easy direction for 15 and the anisotropy constant within a factor of two for 10, but another order can reverse its sign."}, "notes": ["These values belong to the calculated collinear order, which may well not be the real one, and another order would have others.", "The finest k-mesh has 1,920 points, with 115 empty bands and a smearing of 0.1 eV.", "An element's sites are numbered as they come in the structure.", "The remaining notes are on the crystal's structure and ground state.", "r²SCAN+U can choose the wrong magnetic order, or give one to a crystal that really has none."], "caution": "The crystal's structure or ground state is in some doubt; see the notes after the results.", "values": {"anisotropy_constant_MJ_per_m3": null}, "structure": {"cell": {"a": 10.19, "b": 5.723, "c": 8.348, "beta": 125.85}, "sites": [["Tl", "2a", 0, 0, 0], ["Mn", "4h", 0, 0.2509, 0.5], ["Mn", "4i", 0.2535, 0, 0.5061], ["O", "4i", 0.022, 0, 0.3636], ["O", "4i", 0.4815, 0, 0.6404], ["O", "8j", 0.2471, 0.2533, 0.649]], "relaxed_in": "r²SCAN+U (U = 1.7 eV on Mn)", "starting_structure": "a calculated one from the Alexandria database"}, "ground_state": {"method": "r²SCAN+U", "program": "dft", "energy_above_hull_meV_per_atom": 57, "magnetic_order": "ferromagnetic", "kind_of_order_is_decided_in_this_method": false}, "notes_on_the_results": {"notes": ["None of the figures below is given as a value, since it is an oxide or a halide that comes out as a metal, which is often false and then spoils the anisotropy.", "Spin–orbit coupling is added to the collinear state by second variation. In r²SCAN the spin moments within atomic spheres are Mn1 3.01, Mn2 2.59 μB. This calculation leaves out the U, so its moments and gap differ from the ground state's. The net spin moment gives μ₀M = 0.77 T.", "The easiest direction comes out as [1 0 0.82]. Spins along [−0.12 0 1] cost 0.222 meV per magnetic atom more, and along b, the hardest, 0.254. The barrier between the first two is K = 0.72 MJ/m³, to within about 0.01 from the k-points and their smearing.", "Orbital moments within atomic spheres, in second variation, with the spins along [1 0 0.82] and then along [−0.12 0 1], and positive where parallel to the atom's spin: Mn1 −0.018 and −0.012; Mn2 −0.014 and −0.015; O3 0.002 and 0.002 μB.", "The remaining notes are on the crystal's structure and ground state.", "The crystal lies 57 meV per atom above another structure of this formula, one built by analogy with a form of TlV₄O₈, in space group I4/m.", "The magnetic order is undecided, since the lowest states are too close to rank with confidence.", "The ground state's Fermi level lies about 0.6 eV above a gap of about 1.0 eV, with 1 electron between them for every 13 atoms.", "The crystal comes out as a metal with its U, which suits insulators: a U favours moments, and an order of charges or orbitals that would open a gap can be missed."]}, "run_times": {"this_property": ["r²SCAN single point with force-theorem magnetic anisotropy, 2 runs (13 atoms, 240 k-points, spin-polarised): 29 s and 1.7 min (1,920-point k-mesh for the non-self-consistent bands) on 16 vCPUs (AMD EPYC).", "pymatgen, Ewald sums of magnetic dipoles: 1 s on 4 vCPUs (AMD EPYC).", "Together these used 35 vCPU-minutes."]}}